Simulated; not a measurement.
{"formula": "Ca2AuSn", "space_group": "P4/mmm", "property": "Bader charges", "method": {"name": "r²SCAN, with Bader's analysis of the density", "program": "our DFT code", "known_error": "In our tests on over 100 crystals, our DFT code's and VASP's mean charges of an element differed by 0.01 e in the median, and by about 0.3 e at most, in perchlorates, where our DFT code's match a calculation with all the electrons."}, "notes": ["A Bader charge is not an oxidation state: in a salt it's usually smaller, and in an alloy it also counts how the atoms share the space.", "Our own script averages the atoms' charges, and gives any maximum of the density on a bond between two like atoms of a non-metal or metalloid to those atoms.", "Electrons between the atoms, as in an electride, count as an atom's unless the density has a maximum there.", "The values leave out spin–orbit coupling."], "caution": "The crystal's structure or ground state is in some doubt; see the notes after the results.", "values": {"mean_charges_e": {"Ca": 1.36, "Au": -1.44, "Sn": -1.27}, "mean_basin_volumes_Å3": {"Ca": 14.4, "Au": 33.9, "Sn": 40.1}}, "structure": {"cell": {"a": 3.586, "c": 8.003}, "sites": [["Ca", "2g", 0, 0, 0.2268], ["Au", "1c", 0.5, 0.5, 0], ["Sn", "1d", 0.5, 0.5, 0.5]], "relaxed_in": "r²SCAN", "starting_structure": "a calculated one from the Alexandria database"}, "ground_state": {"method": "r²SCAN", "program": "our DFT code", "energy_above_hull_meV_per_atom": 34, "magnetic_order": "none"}, "notes_on_the_results": {"notes": ["The remaining notes are on the crystal's structure and ground state.", "Learned potentials relaxed some other structures of this formula and put them higher, and DFT didn't calculate them, so one may still be lower."]}, "run_times": {"this_property": ["Our DFT code, r²SCAN single point with Bader charges (4 atoms, 1,944 k-points): 19 s on 4 vCPUs (AMD EPYC)."]}}